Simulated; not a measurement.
{"property": "adsorption energy beyond DFT", "adsorbate": "Hacac", "adsorbate_name": "acetylacetone (enol)", "adsorbate_formula": "C5H8O2", "surface": "bare anatase TiO₂(101)", "series": ["Adsorption of the β-diketones on bare anatase TiO₂(101), changing the end groups", "Adsorption of Hacac on bare oxides, changing the oxide", "Adsorption of Hacac on bare TiO₂ and SrTiO₃, changing the form and face"], "definition": "The energy of the slab with one adsorbate, less those of the relaxed clean slab and the free adsorbate, so that a negative one means binding. It has no zero-point, thermal or spin–orbit term.", "slab": "The slab was cut from the bulk crystal, with 4 corrugated layers, of which the lowest is held. Its back is bare and relaxed. Its cell has 96 O and 48 Ti, and one adsorbate on one side, which is 0.86 per nm².", "structures": "A value beyond DFT is from single points on r²SCAN+rVV10's lattice and structures, and not at its own minimum. The structure with the adsorbate is the lowest found in which it stays whole, from poses that learned potentials proposed. 2 of its O are each bonded to 1 Ti of the surface.", "methods": {"RPA": "Exact exchange and the RPA's correlation on PBEsol's orbitals, with PAW, cutoffs of 570 eV for the orbitals and 200 eV for the response, and the DFT code's own corrections for that cutoff and for the mesh. It takes the whole slab, without spin, in a cell 28 Å high, with the Γ point, and the free adsorbate in a box. rSE adds renormalised single excitations.", "the functionals": "Plane-wave PAW DFT, with a dipole correction and Gaussian smearing of 0.01 eV, extrapolated to none. r²SCAN+rVV10 relaxed the slabs at a cutoff of 570 eV with the Γ point. rev-vdW-DF2, RPBE-D3, HSE06-D3 and ωB97M-V are self-consistent single points on those structures, at 510 eV (570 for ωB97M-V). D3 is the dftd3 library's, with zero damping for RPBE and Becke–Johnson damping for HSE06. The free adsorbate is in a box, at Γ, relaxed from a conformer that the learned potential OrbMol chose. The DFT code's cutoffs are the middle of a smooth edge, and its single points have its search for lower electronic states. The slab's runs have no spin, and that with the adsorbate was tested for a magnetic state."}, "known_errors": {"beyond DFT": "Against 13 measured energies of small molecules on bare TiO₂, RPA+rSE erred by 0.23 eV (29%) on average, nearly all by binding too strongly, which missed our marks; RPA erred by 0.06 eV (8%) on average, which met our marks; r²SCAN+rVV10 erred by 0.14 eV (18%) in the same cases. rSE can overshoot in bonds to a metal with an empty d shell. In 76 adsorptions on covalent faces, mostly weak ones (with a median of 0.4 eV), correcting a cluster to CCSD(T) moved RPA+rSE by 0.03 eV (6%) on average, and the RPA alone lay 0.09 eV (17%) from the result. In tests of convergence alone, a finer mesh or a higher response cutoff moved the RPA by 0.01 eV (1%) on average.", "the functionals": "Against 25 measured energies of small molecules on bare MgO, TiO₂ and ZnO, r²SCAN+rVV10 passed our check. It missed them by 0.12 eV on average (20% of their mean), always binding too strongly, and changes between like cases by 0.08 eV (23%). The other methods' errors in the energies were 9% in rev-vdW-DF2, 17% in RPBE-D3, 24% in HSE06-D3 and 19% in ωB97M-V. In 76 adsorptions of molecules on silicon and, less often, its oxide and nitride, mostly weak ones, the mean differences from our values corrected to CCSD(T) were 8% (0.05 eV) for r²SCAN+rVV10, 10% for rev-vdW-DF2, 12% for ωB97M-V, 15% for RPBE-D3 and 17% for HSE06-D3. In 70 random cases, two searches that were at least as thorough as this one differed by over 0.05 eV in five (by up to 1.2 eV, or about 50%), and in a sixth only one of them found a minimum with the molecule whole. So a lower structure is missed in a few per cent or more. In 25 cases, 1.3 to 2 times the area moved the energy by 0.02 eV on average (1%), and 0.19 at most. In 27 cases on nine crystalline faces, a slab half as thick again moved it by 0.01 eV on average (1%) and 0.08 at most, but on rutile TiO₂(110) the thickness moved it by up to 0.3 eV (12%)."}, "adsorption_energy_eV": {"RPA+rSE": -1.48, "RPA": -1.09, "r²SCAN+rVV10": -1.31, "rev-vdW-DF2": -1.06, "RPBE-D3": -0.94, "HSE06-D3": -1.33, "ωB97M-V": -1.35}, "agreement": "All the methods agree on the sign.", "parts_of_RPA+rSE_eV": {"without_correlation": -0.1, "RPA_correlation": -0.99, "single_excitations": -0.39}, "structure": {"about": "In Å, from the slab's nearest atom, with z along the outward normal.", "cell_ang": [[11.325, 0.0, 0.0], [0.0, 10.247, 0.0], [0.0, 0.0, 34.0]], "adsorbate": ["C 0.88 1.52 2.68", "C 2.23 1.94 2.24", "O 2.33 2.79 1.31", "C 3.40 1.39 2.83", "C 4.66 1.71 2.40", "C 5.91 1.04 2.82", "O 4.84 2.68 1.51", "H 0.46 0.87 1.90", "H 0.23 2.39 2.75", "H 0.90 0.98 3.63", "H 3.29 0.62 3.59", "H 6.63 1.79 3.18", "H 5.72 0.30 3.59", "H 6.36 0.57 1.95", "H 3.92 2.99 1.26"], "nearest_atoms_of_the_slab": ["O 0.00 0.00 0.00", "O 3.80 3.09 -0.89", "Ti 1.88 3.52 -0.71", "O 7.56 -0.01 0.02", "Ti 5.69 3.52 -0.84", "O 1.92 5.18 0.06", "O 5.64 5.13 0.02", "O 1.89 1.57 -1.40", "O -0.01 3.00 -0.60", "O 3.79 0.04 -0.03", "O 5.69 1.56 -1.41", "Ti 3.78 1.21 -1.49", "Ti 0.02 1.18 -1.43", "O 7.58 2.99 -0.59", "Ti 7.56 1.17 -1.41", "Ti 0.02 -1.61 -0.88", "Ti 7.56 -1.61 -0.87", "O 5.67 -2.10 -0.63"]}, "run_times": ["the RPA on PBEsol's orbitals, in the DFT code, 2 runs (144 to 159 atoms): 79 s each on one H200.", "the RPA on PBEsol's orbitals, for the free adsorbate, in the DFT code (15 atoms): 66 s on one H100."]}